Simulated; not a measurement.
{"formula": "K2SiO3", "space_group": "P2_1/c", "property": "relaxed structure and ground state", "method": {"name": "r²SCAN+D4", "program": "dft", "in_general": "The crystal is relaxed with density functional theory in a plane-wave PAW code, using r²SCAN+D4, with spin. That is r²SCAN, a meta-GGA functional, with the D4 correction for dispersion forces. DFT starts from a learned potential's guess (PET-MAD or PET-OMat) where that lies near the starting structure, and from the starting structure too where the guess goes far. A few collinear magnetic orders are tried wherever a moment survives, and the relaxation keeps the starting symmetry unless such an order lowers it. All this is at 0 K, for perfectly ordered crystals, without zero-point energy, spin–orbit coupling or a Hubbard U. D4 adds an attraction between pairs of atoms, whose strength goes by their elements, their numbers of neighbours and their estimated charges, and a term for triples. For many elements the pairs' strength can change abruptly with the number of neighbours, which put steps of up to 40 meV per atom in the energies of their measured crystals as we scaled the cells. Such steps turned up with Be, Na, Mg, K, Ca, Cr, Mn, Fe, Co, Ni, Rb, Sr, Tc, Ru, Pd, In, Sn, Cs, Ba, Eu, Re, Os, Tl and Pb, though seldom with some of them. Smaller ones, of up to about 7 meV per atom, also turned up with some of the other elements, most often Mo and W."}, "notes": ["The dispersion term of r²SCAN+D4 can change abruptly with an atom's number of neighbours. As we scaled measured crystals' cells, this put steps of up to 12 meV per atom in the energies of some with K. We didn't check this crystal or its elements' references for such a step. One could make its cell and energy wrong."], "structure": {"cell": {"a": 6.246, "b": 12.706, "c": 15.694, "beta": 107.39}, "sites": [["K", "4e", 0.0242, 0.1157, 0.4188], ["K", "4e", 0.1118, 0.1162, 0.86], ["K", "4e", 0.1131, 0.6984, 0.3006], ["K", "4e", 0.2717, 0.5849, 0.5286], ["K", "4e", 0.343, 0.504, 0.7793], ["K", "4e", 0.4209, 0.642, 0.9977], ["Si", "4e", 0.1734, 0.1171, 0.6358], ["Si", "4e", 0.2733, 0.152, 0.1017], ["Si", "4e", 0.4711, 0.2468, 0.2864], ["O", "4e", 0.062, 0.5833, 0.8516], ["O", "4e", 0.1007, 0.0633, 0.1138], ["O", "4e", 0.1321, 0.2339, 0.5833], ["O", "4e", 0.2738, 0.7304, 0.6573], ["O", "4e", 0.2861, 0.0381, 0.5821], ["O", "4e", 0.3086, 0.1965, 0.3376], ["O", "4e", 0.3521, 0.1417, 0.7371], ["O", "4e", 0.3936, 0.1307, 0.0271], ["O", "4e", 0.4716, 0.1704, 0.1995]], "relaxed_in": "r²SCAN+D4", "starting_structure": "a measured one from the Crystallography Open Database", "before_relaxation": {"space_group": "P2_1/c", "cell": {"a": 6.27, "b": 12.808, "c": 15.788, "beta": 107.47}, "sites": [["K", "4e", 0.0203, 0.1136, 0.4194], ["K", "4e", 0.1092, 0.1185, 0.8619], ["K", "4e", 0.1189, 0.6938, 0.3005], ["K", "4e", 0.2738, 0.5856, 0.5283], ["K", "4e", 0.3442, 0.5062, 0.7802], ["K", "4e", 0.4253, 0.645, 0.9961], ["Si", "4e", 0.1718, 0.1206, 0.6372], ["Si", "4e", 0.2729, 0.1506, 0.1034], ["Si", "4e", 0.467, 0.245, 0.2875], ["O", "4e", 0.0604, 0.5869, 0.8501], ["O", "4e", 0.1018, 0.0627, 0.1131], ["O", "4e", 0.1327, 0.2363, 0.5846], ["O", "4e", 0.28, 0.7324, 0.655], ["O", "4e", 0.2825, 0.0426, 0.5838], ["O", "4e", 0.3049, 0.1966, 0.3375], ["O", "4e", 0.3492, 0.1441, 0.7373], ["O", "4e", 0.3991, 0.1306, 0.0325], ["O", "4e", 0.4681, 0.1689, 0.2026]]}}, "values": {"volume_Å3_per_atom": 16.51, "density_g_per_cm3": 2.59, "formation_energy_eV_per_atom": -2.553, "band_gap_eV": 4.58, "least_direct_gap_eV": 4.59, "magnetic_order": "none"}, "measured": ["Measured at an unlisted temperature: a = 6.270 Å, b = 12.808 Å, c = 15.788 Å and β = 107.47° (Revue de Chimie Minerale 18, 593, 1981; COD 1530995). The relaxed volume is 1.7% smaller. In the measured cell, the relaxed fractional coordinates put every atom within 0.09 Å of its measured place."], "notes_on_the_results": {"notes": ["Relaxed K₂SiO₃: space group P2_1/c, 72 atoms in the primitive cell, 16.51 Å³ per atom, 2.59 g/cm³", "Neighbours: K1 has 6 O at 2.68 to 2.89 Å. K2 has 6 O (5 at 2.69 to 2.79 and 1 at 3.20 Å). K3 has 6 O at 2.62 to 2.93 Å [2 more O at 3.45 to 3.55 Å]. K4 has 5 O at 2.56 to 2.85 Å [1 more O at 3.48 Å]. K5 has 6 O at 2.56 to 2.78 Å [1 more O at 3.41 Å]. K6 has 8 O at 2.72 to 3.59 Å, 2 K at 3.34 and 3.43 Å and 1 Si at 3.51 Å [1 more O at 4.12 Å]. Si1, Si2 and Si3 have 4 O at 1.59 to 1.68 Å [SiO₄ tetrahedron, angles 103 to 118°]. O1, O5 and O6 have 1 Si at 1.60 Å and 5 K at 2.56 to 3.20 Å. O2 has 1 Si at 1.61 Å and 5 K at 2.71 to 2.76 Å. O3 has 2 Si at 1.68 Å (133° apart) and 5 K (2 at 2.84 to 2.89 and 3 at 3.48 to 3.59 Å). O4 has 1 Si at 1.60 Å and 6 K (4 at 2.72 to 2.87 and 2 at 3.33 to 3.41 Å). O7 and O9 have 2 Si at 1.67 to 1.68 Å (130 to 132° apart) and 2 K at 2.62 to 2.79 Å. O8 has 1 Si at 1.59 Å and 4 K at 2.56 to 3.18 Å. The shortest Si–Si distance is 3.04 Å and K–Si 3.22 Å.", "Formation energy: −2.553 eV per atom, from bcc K (space group Im-3m), Si (space group Fd-3m) and O₂ molecules.", "Magnetism: no moments survive from a start with parallel spins.", "Band gap (r²SCAN+D4): 4.58 eV, indirect, from the zone-boundary point k = (0, 0.5, 0.5) to Γ. The least direct gap is 4.59 eV, at Γ. Here k is in the reciprocal axes of the conventional cell."]}, "run_times": {"this_calculation": ["The learned potential PET-MAD, first guess at the structure, which DFT may not use (72 atoms): 20 s on 4 vCPUs (AMD EPYC).", "r²SCAN+D4 single point, 2 runs (72 atoms): 36 s (8 k-points, spin-polarised) and 59 s (45 k-points) on 16 vCPUs.", "r²SCAN+D4 relaxation (72 atoms, 8 k-points, 6 steps): 70 s on 16 vCPUs (Intel Xeon).", "r²SCAN+D4 single point with band energies, 2 runs (72 atoms, 8 k-points): 44 s (bands at 20 k-points) and 95 s (bands at 37 k-points) on 16 vCPUs (Intel Xeon).", "Together these used 82 vCPU-minutes."]}}